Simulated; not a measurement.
{"formula": "C16H10AgF6N4O2Sb", "space_group": "P-1", "property": "relaxed structure and formation energy", "method": {"name": "r²SCAN+rVV10", "program": "dft", "known_error": "On molecular and organic crystals with hydrogen in our tests, none with a Hubbard U, it put 14 formation energies 0.1 eV per atom below their measured enthalpies, and made volumes 5% too small, on average. Its competing phases and elements may have used any of our builds. Put on one zero, their energies agreed within 0.13 meV per atom in nine of ten, but about one magnetic run in fifty ended in another state."}, "notes": ["The values with spin–orbit coupling rest on a further run, with no atom moved. All the others leave it out.", "The hull is built from a list of measured and predicted phases of these elements, in the same method. Most of those were relaxed by a learned potential and then loosely by DFT, which in a few left the potential's cell as it was.", "In our tests the cohesive energies of 22 transition metals missed by 0.4 eV per atom on average, and a compound carries its elements' errors in proportion.", "The formation energy leaves out zero-point energy, which matters with so much hydrogen.", "An organic compound can lie far above the hull and still keep, since its bonds change only over high barriers.", "The groups are judged by their atoms' distances, and leave out bonds to metals.", "A label such as C1 counts that element's sites, in the structure's order.", "Our list of phases has no other structure of this formula, so none was compared.", "r²SCAN+rVV10 puts Cu's and Ag's filled d levels too high, so such a compound's gap is typically 0.6 to 1.1 eV too narrow, and can close."], "caution": "Some of these results are doubtful; see the notes after them.", "values": {"formation_energy_eV_per_atom": -0.487, "energy_above_hull_meV_per_atom": 275, "cohesive_energy_eV_per_atom": 5.06, "band_gap_eV": 2.91, "gap_is_direct": true, "least_direct_gap_eV": 2.91, "density_g_per_cm3": 2.25, "volume_Å3_per_atom": 11.71, "magnetic_order": "none", "formation_energy_with_spin_orbit_eV_per_atom": -0.486, "band_gap_with_spin_orbit_eV": 2.86, "least_direct_gap_with_spin_orbit_eV": 2.86, "covalent_groups_of_non_metals_per_formula_unit": {"C16H8N4O": 1, "H2O": 1}, "dimensions_of_bonding": 2, "is_polar": false, "nearest_neighbours_Å": {"O–H": 0.96, "C–H": 1.08, "C–N": 1.15, "C–O": 1.35, "C–C": 1.39, "Sb–F": 1.89, "Ag–N": 2.2}, "neighbours": {"Ag": "4 N at 2.20 to 2.35 Å and 1 F at 2.82 Å [1 more F at 3.24 Å]", "Sb": "6 F (3 at 1.89, 2 at 1.90 and 1 at 1.91 Å) [SbF₆ octahedron]", "C1, C3, C5, C10, C11, C12, C13 and C14": "1 H at 1.08 to 1.09 Å and 2 C at 1.39 to 1.40 Å (C–C–C 119 to 121°)", "C2 and C4": "1 N at 1.30 Å, 1 O at 1.35 to 1.36 Å and 1 C at 1.44 to 1.45 Å", "C6 and C16": "1 N at 1.15 to 1.16 Å and 1 C at 1.42 Å (N–C–C 177 to 178°)", "C7, C8, C9 and C15": "3 C at 1.39 to 1.45 Å", "O1": "2 C at 1.35 and 1.36 Å (104° apart)", "O2": "2 H at 0.96 and 0.97 Å (105° apart)", "N1 and N3": "1 C at 1.30 Å, 1 N at 1.38 Å (C–N–N 107°) and 1 Ag at 2.26 to 2.35 Å", "N2 and N4": "1 C at 1.15 to 1.16 Å and 1 Ag at 2.20 to 2.31 Å (C–N–Ag 148 to 173°)", "H1, H2, H3, H4, H5, H6, H8 and H9": "1 C at 1.08 to 1.09 Å", "H7": "1 O at 0.96 Å, facing 1 N at 2.39 Å (O–H···N 124°)", "H10": "1 O at 0.97 Å, facing 1 F at 1.99 Å (O–H···F 161°)", "F1, F2, F3, F5 and F6": "1 Sb at 1.89 to 1.91 Å", "F4": "1 Sb at 1.90 Å and 1 Ag at 2.82 Å (Sb–F–Ag 132°)"}, "shortest_distances_of_other_pairs_Å": {"Ag–Ag": 3.64}, "lowest_mixture_of_other_formulas": [{"formula": "C", "share_of_atoms": 0.35}, {"formula": "(NH4)2SbF5", "space_group": "P2_1/m", "share_of_atoms": 0.246, "formation_energy_eV_per_atom": -1.366, "structure_is_from": "the Materials Project"}, {"formula": "C3H3O3N3", "space_group": "C2/c", "share_of_atoms": 0.2, "formation_energy_eV_per_atom": -0.711, "structure_is_from": "the Materials Project"}, {"formula": "NH4SbF6", "space_group": "C2/c", "share_of_atoms": 0.115, "formation_energy_eV_per_atom": -1.826, "structure_is_by_analogy": true}, {"formula": "NH4HF2", "space_group": "Pmna", "share_of_atoms": 0.061, "formation_energy_eV_per_atom": -1.183, "structure_is_from": "the Materials Project"}, {"formula": "Ag", "share_of_atoms": 0.025}, {"formula": "N2", "space_group": "P4_2/mnm", "share_of_atoms": 0.002, "formation_energy_eV_per_atom": -0.047, "structure_is_from": "the Materials Project"}], "energy_above_that_mixture_meV_per_atom": 275}, "structure": {"cell": {"a": 8.068, "b": 10.162, "c": 13.116, "alpha": 98.14, "beta": 107.78, "gamma": 108.43}, "sites": [["Ag", "2i", 0.1186, 0.1883, 0.0079], ["Sb", "2i", 0.5112, 0.9128, 0.7264], ["C", "2i", 0.0276, 0.158, 0.6215], ["C", "2i", 0.0319, 0.197, 0.2377], ["C", "2i", 0.0717, 0.4323, 0.205], ["C", "2i", 0.0756, 0.0246, 0.7656], ["C", "2i", 0.077, 0.2858, 0.5904], ["C", "2i", 0.119, 0.6609, 0.1625], ["C", "2i", 0.1119, 0.3516, 0.2797], ["C", "2i", 0.1282, 0.1528, 0.7274], ["C", "2i", 0.1583, 0.5819, 0.2414], ["C", "2i", 0.227, 0.4077, 0.663], ["C", "2i", 0.2325, 0.4202, 0.39], ["C", "2i", 0.28, 0.6516, 0.3517], ["C", "2i", 0.2814, 0.2736, 0.8014], ["C", "2i", 0.3144, 0.5693, 0.4255], ["C", "2i", 0.3298, 0.4002, 0.7682], ["C", "2i", 0.49, 0.5217, 0.8413], ["O", "2i", 0.0048, 0.109, 0.3047], ["O", "2i", 0.3814, 0.7511, 0.9921], ["N", "2i", 0.0237, 0.8756, 0.8647], ["N", "2i", 0.0854, 0.7203, 0.0949], ["N", "2i", 0.094, 0.0188, 0.8668], ["N", "2i", 0.3774, 0.3804, 0.1005], ["H", "2i", 0.0268, 0.6198, 0.8797], ["H", "2i", -0.0057, 0.2894, 0.5093], ["H", "2i", 0.0925, 0.9356, 0.435], ["H", "2i", 0.2642, 0.3561, 0.4469], ["H", "2i", 0.2666, 0.5083, 0.6403], ["H", "2i", 0.3434, 0.7679, 0.3785], ["H", "2i", 0.3385, 0.8114, 1.0325], ["H", "2i", 0.3663, 0.2678, 0.8815], ["H", "2i", 0.4063, 0.6224, 0.5113], ["H", "2i", 0.3874, 0.7883, -0.071], ["F", "2i", 0.3215, 0.8083, 0.7748], ["F", "2i", 0.2988, 0.9872, 0.322], ["F", "2i", 0.3287, 0.8584, 0.5811], ["F", "2i", 0.3125, 0.0364, 0.1263], ["F", "2i", 0.4637, 0.0809, 0.7593], ["F", "2i", 0.4408, 0.256, 0.3082]], "relaxed_in": "r²SCAN+rVV10", "before_relaxation": {"source": "a measured one from the Crystallography Open Database", "space_group": "P-1", "cell": {"a": 8.262, "b": 10.613, "c": 13.368, "alpha": 98.01, "beta": 106.26, "gamma": 112.36}, "sites": [["Ag", "2i", 0.0958, 0.1862, 0.001], ["Sb", "2i", 0.4941, 0.9011, 0.7215], ["C", "2i", 0.0292, 0.1488, 0.6246], ["C", "2i", 0.0356, 0.1937, 0.2323], ["C", "2i", 0.0653, 0.4193, 0.2009], ["C", "2i", 0.0702, 0.0248, 0.7676], ["C", "2i", 0.0851, 0.2753, 0.5939], ["C", "2i", 0.0917, 0.6384, 0.1572], ["C", "2i", 0.1124, 0.3463, 0.2731], ["C", "2i", 0.1273, 0.149, 0.727], ["C", "2i", 0.1438, 0.5657, 0.2339], ["C", "2i", 0.2348, 0.3982, 0.665], ["C", "2i", 0.2353, 0.42, 0.3792], ["C", "2i", 0.2662, 0.6404, 0.3398], ["C", "2i", 0.2808, 0.2715, 0.7978], ["C", "2i", 0.309, 0.566, 0.4108], ["C", "2i", 0.3322, 0.3962, 0.7662], ["C", "2i", 0.4905, 0.5209, 0.842], ["O", "2i", 0.0058, 0.1087, 0.3008], ["O", "2i", 0.341, 0.71, 0.959], ["N", "2i", 0.0128, 0.8798, 0.8648], ["N", "2i", 0.0458, 0.6905, 0.094], ["N", "2i", 0.082, 0.0227, 0.865], ["N", "2i", 0.3866, 0.3822, 0.0981], ["H", "2i", 0.0188, 0.6299, 0.8697], ["H", "2i", 0.0206, 0.2762, 0.5249], ["H", "2i", 0.0722, 0.9339, 0.4233], ["H", "2i", 0.2674, 0.3715, 0.4282], ["H", "2i", 0.2696, 0.482, 0.6446], ["H", "2i", 0.318, 0.7388, 0.3621], ["H", "2i", 0.324, 0.648, 0.993], ["H", "2i", 0.349, 0.2703, 0.8658], ["H", "2i", 0.3898, 0.6152, 0.4821], ["H", "2i", 0.398, 0.793, 0.001], ["F", "2i", 0.3101, 0.7793, 0.7609], ["F", "2i", 0.3138, 0.9747, 0.3089], ["F", "2i", 0.3209, 0.8566, 0.5869], ["F", "2i", 0.3284, 0.0552, 0.1384], ["F", "2i", 0.44, 0.0459, 0.7684], ["F", "2i", 0.4479, 0.247, 0.3188]]}}, "measured": ["The calculation began from the structure of COD 4309099 (Inorganic Chemistry, 2005, doi:10.1021/ic050218s)."], "notes_on_the_results": {"notes": ["DFT reaches this structure both by itself and after a learned potential has taken the relaxation's first steps. No distortion of lower symmetry was looked for, except any that an order of spins or orbitals brings, so the crystal may be unstable against one.", "The crystal's relaxation moved far from the starting structure.", "Its volume ends 6% smaller than in the measured structure from which it began. The calculation leaves out thermal and zero-point expansion.", "Through its 4 N and 1 F, Ag shares a corner with 1 Sb. Through its 6 F, Sb shares a corner with 1 Ag. That count leaves out C and O.", "The strongest bonds, judged by their lengths, form layers and separate SbF₆ and H₂O groups, and the shortest contact between those is H–F at 1.99 Å. Between atoms other than H it is C–F at 2.79 Å.", "The formation energy is relative to fcc Ag, rhombohedral Sb, graphite, O₂ molecules, N₂ molecules, H₂ molecules and F₂ molecules.", "No moments survive from a start with parallel spins.", "The band gap is direct, at Γ. The valence bands are as high at the zone-boundary point k = (0.5, 0, −0.5), to within 0.01 eV. The conduction bands are as low at the zone-boundary point k = (0, 0, 0.5), to within 0.01 eV. Here k is in the reciprocal axes of the conventional cell."]}, "run_times": {"relaxation_and_ground_state": ["The learned potential PET-MAD, first guess at the structure, which DFT may not use (80 atoms): 73 s on 4 vCPUs (AMD EPYC).", "r²SCAN+rVV10 single point, 3 runs (80 atoms): from 17 s (12 k-points, spin-polarised) to 25 s (8 k-points) on 16 vCPUs, summing to 63 s.", "r²SCAN+rVV10 relaxation, 3 runs (80 atoms): from 43 s (60 k-points, 2 steps) to 75 s (8 k-points, 20 steps) on 16 vCPUs (AMD EPYC), summing to 3.0 min.", "r²SCAN+rVV10 single point with band energies, 2 runs (80 atoms, 12 k-points): 58 s (bands at 78 k-points) and 58 s (bands at 53 k-points) on 16 vCPUs (AMD EPYC).", "r²SCAN+rVV10+SOC single point with band energies (80 atoms, 8 k-points, bands at 13 k-points): 62 s on 16 vCPUs (AMD EPYC).", "Together these used 2.0 vCPU-hours."]}}